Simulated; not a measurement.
{"formula": "CaCu3Pt4O12", "space_group": "Im-3", "property": "lattice thermal conductivity", "of": {"temperature_K": 300}, "method": {"name": "harmonic phonons by finite displacements in r²SCAN", "program": "Our DFT code for the forces and phonopy 4.13 for the interpolation, with our own scripts for the force constants and sums", "known_error": "In our tests of r²SCAN, 11 of 136 crystals with a measured structure had an imaginary mode, and in 7 crystals whose lowest mode was at 20i to 73i cm⁻¹, VASP's lay within 9 cm⁻¹ of it."}, "notes": ["Its magnetic state has less symmetry than its space group, as has any distortion that comes with it, which can split modes, and where it makes two kinds of one named point, the softer is listed.", "The values leave out spin–orbit coupling.", "The remaining notes are on the crystal's structure and ground state.", "The measured crystal that matches it was made under high pressure, and may be only metastable at normal pressure.", "r²SCAN binds monovalent Cu in oxides too weakly against divalent Cu and the metal, by about 0.1 eV for each Cu atom in our test against measurement. So it makes Cu₂O unstable against CuO and Cu, though the real one is stable.", "A non-collinear magnetic order, of which none was calculated, may be lower.", "r²SCAN can choose the wrong magnetic order, or give one to a crystal that really has none."], "caution": "Some of these results are doubtful; see the notes after them.", "values": {"conductivity_W_per_m_K": null}, "structure": {"cell": {"a": 7.503}, "sites": [["Ca", "2a", 0, 0, 0], ["Cu", "6b", 0, 0.5, 0.5], ["Pt", "8c", 0.25, 0.25, 0.25], ["O", "24g", 0, 0.1687, 0.3062]], "relaxed_in": "r²SCAN", "starting_structure": "a measured one from the Crystallography Open Database"}, "ground_state": {"method": "r²SCAN", "program": "our DFT code", "energy_above_hull_meV_per_atom": 38, "magnetic_order": "antiferromagnetic"}, "notes_on_the_results": {"notes": ["No conductivity was calculated, since the Boltzmann equation needs every phonon to be real.", "There are imaginary modes at 5 of the 6 wavevectors that were calculated. The lowest calculated mode is 73i cm⁻¹ at Γ. It has 100% of its kinetic energy on O. O moves furthest. So the crystal would distort at 0 K, unless zero-point motion prevents it. Heat can make such a structure stable, which harmonic phonons can't show.", "The remaining notes are on the crystal's structure and ground state.", "Without a U, the gap in r²SCAN of a compound with moments on an open d shell can be several times too narrow."]}, "run_times": {"this_property": ["Our DFT code, r²SCAN single point, 291 runs (spin-polarised): from 74 s (40 atoms, 128 k-points) to 5.2 min (80 atoms, 64 k-points) on 16 vCPUs, summing to 14 h.", "Our DFT code, PBEsol+U single point, 4 runs (40 atoms, spin-polarised): from 21 s (30 k-points) to 68 s (128 k-points) on 16 vCPUs (AMD EPYC), summing to 2.6 min.", "Our DFT code, PBEsol+U search for the lowest filling of the orbitals (40 atoms, 9 k-points, spin-polarised, light settings): 59 s on 4 vCPUs (AMD EPYC).", "Our DFT code, PBEsol+U relaxation (40 atoms, 48 k-points, spin-polarised, 9 steps): 87 s on 16 vCPUs (AMD EPYC).", "Our DFT code, PBEsol+U single point with band energies, 2 runs (40 atoms, 96 k-points, spin-polarised): 64 s (bands at 5 k-points) and 3.5 min (bands at 102 k-points) on 16 vCPUs (AMD EPYC).", "Our DFT code, PBEsol+U DFPT permittivity and Born charges with their ground state (40 atoms, 96 k-points, spin-polarised): 93 min on 32 vCPUs (Intel Xeon).", "phonopy, phonon spectrum and thermal properties from given force constants (20 atoms): 8 s on 4 vCPUs (AMD EPYC).", "phonopy, phonon density of states from given force constants (20 atoms): 4 s on 4 vCPUs (AMD EPYC).", "Together these used 278 vCPU-hours."]}}